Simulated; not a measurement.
{"property": "the formation energy and dipole of a step, from a vicinal face", "crystal": "RuAl, in the B2 structure", "terrace": "Al-ended (100)", "step": "the step along [011]", "vicinal_face": "(5 -1 1)", "PBEsol_sizes_ang": {"terraces' width": 10.53, "step's period": 4.21, "step's height": 2.98}, "series": ["The step along [011] on Al-ended RuAl(100), by the terraces' width", "The step along [011] between Al-ended (100) terraces, on the (5 -1 1) faces of B2 crystals, by the crystal"], "method": "Plane-wave PAW DFT in VASP 6.6.1, in r²SCAN+rVV10, PBEsol, RPBE and LDA, with the datasets Al and Ru (made for PBE), a cutoff of 400 eV and 0.3 eV of first-order Methfessel–Paxton smearing, from which the energies are extrapolated to none. In rVV10, b is 11.95. PBEsol relaxed the atoms, keeping their symmetry, until no force passed 0.009 eV/Å, with rough real-space projectors and 20 k-points in the whole zone. Each method's energy is a single point on that structure, stretched to the method's own bulk lattice, on 85 k-points in PBEsol and as dense a mesh in the others. Each slab's energy includes a small correction for the truncation of its Ewald sum. The runs have no spin. There is no spin–orbit, zero-point or thermal term. No reconstruction was tried, though some real faces and edges have one.", "definitions": "A vicinal face is a regular staircase of terraces and steps, each one layer high. The step's energy is the face's energy less that of its terraces, for each period or length of step, so it includes the steps' interaction at this spacing. The terraces' part is read from a straight line through the energies of relaxed flat slabs of 3 to 9 layers, whose single points have 1444 k-points, at as many Ru atoms for the area projected on the terrace. That fit, and the mean that gives the terrace's work function, weight the thicker slabs more. The edge can end at different rows of atoms, and 3 such endings are given, from the lowest in PBEsol up. Each is the one that lacks fewest neighbours for its composition, of those in which each of the layer's planes ends in a whole row. Compositions that are off by 1.5 atoms or more in each period weren't tried, nor edges with a singly bonded atom. No edge with partly filled rows or swapped atoms was tried. An edge with more or less Al has an energy that depends on the chemical potentials. It's given midway between the limits that the pure elements set at 0 K, and at each limit, though other compounds may narrow that range. This terrace's planes have each element in turn, and a layer is one of each. Its surface energy is given at the midway potentials too, where its other ending may be the lower. The dipole is the fall in the work function from the flat terrace's, times the face's area for each period of step and the vacuum's permittivity, and is positive with its positive end outward. Each slab was cut from the bulk crystal with a centre of inversion, so that its two faces are alike, and no atom is held. Lengths are in Å, and atoms are listed from the outermost in. Neighbours are those within 3.09 Å as cut. An atom's move and the mean change in its distances to them are from the slab as cut. Its d centre is the mean energy of its filled d states, relative to the Fermi level.", "known_errors": "This method missed our check against 13 measured step energies, some of which are free energies at high temperature. r²SCAN+rVV10's median error was 17% (PBEsol 11%, LDA 14%, RPBE 41%), within our mark of 20%, but only 61% of clearly different pairs came in the right order, where we asked for 80%. Its eight values on Cu, Ag, Pt and Pb were all within 20%, and two on TiN(100) within 31%. On Nb(110) it was five times the measured value, whose surface probably held oxygen. Its dipoles were 28% under the measured one on Cu(111), and 76% under on Pt(111). In PBEsol tests, steps' energies on Cu(111), Cu(100), Ru(0001), Mo(110) and Ir(111) stayed within ±1.5% in slabs 16 to 24 Å thick. Al's were up to 17% higher at 18 Å than at 24 Å with a denser k-mesh and wider smearing, and their dipoles were up to 3.5 times as large, or of the other sign. From 24 to 36 Å, four of Al's then stayed within ±3%, though their dipoles still moved by 10 to 28%. One on Ir(110) varied by ±9% from 18 to 30 Å, one on Pb(100) by ±10% from 18 to 24 Å, and one on Pb(111) by ±13% from 18 to 36 Å. On wide terraces of Cu and Ag, a k-mesh 1.7 times as dense each way moved them by 1 to 3%. Relaxing in each method moved those on Cu, Ru, Mo and TiN(100) by at most 0.5%. None of 13 steps found a lower structure when shaken in a cell twice as long.", "endings": [{"ending": "the first, in which the atom with fewest neighbours is Al, with 6, and each period has no excess of either element", "step_energy_meV_per_period": {"r²SCAN+rVV10": 1462, "PBEsol": 1313, "RPBE": 1156, "LDA": 1309}, "step_energy_meV_per_ang": {"r²SCAN+rVV10": 346.8, "PBEsol": 311.9, "RPBE": 270.6, "LDA": 312.6}, "agreement": "The methods agree on its sign, and their range is 23% of their mean.", "changes_in_PBEsol's_energy_per_period_in_numerical_checks": {"a slab about 13 Å thick in place of 18": "-3 meV (0%)", "a k-mesh about 1.25 times as coarse each way": "+0 meV (0%)", "the two flat slabs of the nearest thicknesses in place of the line through all": "+10 meV (1%)"}, "trial_with_spin": "In r²SCAN+rVV10, on the relaxation's k-mesh and begun with 1 μB on each transition-metal atom, the thinner slab kept no moment over 0.05 μB.", "vicinal_face's_surface_energy_J_per_m2": {"r²SCAN+rVV10": 1.979, "PBEsol": 1.78, "RPBE": 1.49, "LDA": 1.803}, "vicinal_face's_work_function_eV": {"r²SCAN+rVV10": 3.87, "PBEsol": 3.81, "RPBE": 3.7, "LDA": 3.92}, "step_dipole_debye_per_period": {"r²SCAN+rVV10": -0.777, "PBEsol": -0.71, "RPBE": -0.735, "LDA": -0.705}, "change_in_PBEsol's_dipole_on_the_thinner_slab": "+0.002 debye (0%)", "in_PBEsol": {"missing_neighbours_per_period_beyond_the_terraces'": 6.0, "fall_in_the_step's_energy_by_relaxation_meV_per_period": -152, "slab": {"face": "(5 -1 1)", "atoms": {"Al": 33, "Ru": 28}, "thickness_in_the_terrace's_layers": 5.6, "cell_ang": [[4.211, 0.0, 0.0], [2.105, 10.94, 0.0], [0.0, 0.0, 30.3]], "upper_face's_atoms_that_lack_neighbours": ["Al at 3.16 5.46 24.05; 6 neighbours; moved by +0.00 +0.39 -0.27; bonds -1.6%", "Al at 1.05 3.17 23.58; 9 neighbours; moved by +0.00 +0.13 -0.17; bonds -1.2%", "Al at 3.16 1.10 23.00; 9 neighbours; moved by +0.00 +0.09 -0.17; bonds -2.4%", "Ru at 1.05 5.51 22.86; 10 neighbours; moved by +0.00 +0.04 -0.03; bonds -1.9%; d centre -2.12 eV", "Al at 3.16 9.96 22.42; 9 neighbours; moved by +0.00 +0.04 -0.18; bonds -2.5%", "Ru at 3.16 3.48 22.37; 13 neighbours; moved by +0.00 +0.04 +0.05; bonds -0.4%; d centre -2.28 eV", "Al at 5.26 7.87 22.02; 10 neighbours; moved by +0.00 -0.03 +0.00; bonds -0.5%", "Ru at 1.05 1.43 21.82; 13 neighbours; moved by +0.00 +0.01 +0.08; bonds -0.5%; d centre -2.39 eV", "Al at 3.16 5.90 21.38; 13 neighbours; moved by +0.00 +0.02 -0.07; bonds -1.2%", "Ru at 5.26 10.29 21.25; 13 neighbours; moved by +0.00 -0.04 +0.08; bonds -0.4%; d centre -2.36 eV", "Ru at 3.16 8.31 20.59; 13 neighbours; moved by +0.00 +0.00 +0.00; bonds -0.5%; d centre -2.18 eV"]}}}, {"ending": "the second, in which the atom with fewest neighbours is Al, with 4, and each period has 1 more Al atom than the crystal and its terraces would have", "step_energy_meV_per_period": {"r²SCAN+rVV10": 2071, "PBEsol": 1887, "RPBE": 1752, "LDA": 1863}, "step_energy_meV_per_ang": {"r²SCAN+rVV10": 491.4, "PBEsol": 448.2, "RPBE": 410.1, "LDA": 444.9}, "agreement": "The methods agree on its sign, and their range is 17% of their mean.", "step_energy_at_the_Ru-rich_limit_meV_per_period": {"r²SCAN+rVV10": 2772, "PBEsol": 2502, "RPBE": 2381, "LDA": 2491}, "step_energy_at_the_Al-rich_limit_meV_per_period": {"r²SCAN+rVV10": 1371, "PBEsol": 1273, "RPBE": 1122, "LDA": 1235}, "changes_in_PBEsol's_energy_per_period_in_numerical_checks": {"a slab about 13 Å thick in place of 18": "+56 meV (3%)", "a k-mesh about 1.25 times as coarse each way": "+2 meV (0%)", "the two flat slabs of the nearest thicknesses in place of the line through all": "+17 meV (1%)"}, "trial_with_spin": "In r²SCAN+rVV10, on the relaxation's k-mesh and begun with 1 μB on each transition-metal atom, the thinner slab kept no moment over 0.05 μB.", "vicinal_face's_surface_energy_J_per_m2": {"r²SCAN+rVV10": 2.19, "PBEsol": 1.98, "RPBE": 1.692, "LDA": 1.998}, "vicinal_face's_work_function_eV": {"PBEsol": 3.74, "RPBE": 3.66, "LDA": 3.85}, "step_dipole_debye_per_period": {"PBEsol": -0.629, "RPBE": -0.674, "LDA": -0.617}, "left_out": "That work function and the dipole aren't given in r²SCAN+rVV10, where the runs met their tolerance on the energy before the densities had settled enough for those.", "change_in_PBEsol's_dipole_on_the_thinner_slab": "+0.002 debye (0%)", "in_PBEsol": {"missing_neighbours_per_period_beyond_the_terraces'": 12.0, "fall_in_the_step's_energy_by_relaxation_meV_per_period": -64, "slab": {"face": "(5 -1 1)", "atoms": {"Al": 34, "Ru": 27}, "thickness_in_the_terrace's_layers": 5.4, "cell_ang": [[4.211, 0.0, 0.0], [2.105, 10.94, 0.0], [0.0, 0.0, 30.9]], "upper_face's_atoms_that_lack_neighbours": ["Al at 2.11 6.17 24.62; 4 neighbours; moved by +0.00 +0.09 -0.28; bonds -5.5%", "Al at 4.21 4.30 24.11; 8 neighbours; moved by +0.00 +0.25 -0.22; bonds -2.7%", "Al at 2.11 2.08 23.60; 9 neighbours; moved by +0.00 +0.06 -0.16; bonds -1.6%", "Al at 0.00 0.06 23.02; 9 neighbours; moved by +0.00 +0.06 -0.17; bonds -2.5%", "Ru at 2.11 4.51 22.92; 11 neighbours; moved by +0.00 +0.05 +0.02; bonds -1.4%; d centre -2.66 eV", "Al at 4.21 8.91 22.46; 9 neighbours; moved by +0.00 -0.01 -0.15; bonds -2.0%", "Ru at 4.21 2.46 22.43; 13 neighbours; moved by +0.00 +0.03 +0.11; bonds -0.1%; d centre -2.42 eV", "Al at 2.11 6.88 21.93; 11 neighbours; moved by +0.00 -0.01 -0.11; bonds -2.0%", "Ru at 2.11 0.39 21.82; 13 neighbours; moved by +0.00 -0.02 +0.07; bonds -0.5%; d centre -2.41 eV", "Al at 4.21 4.88 21.41; 13 neighbours; moved by +0.00 +0.02 -0.06; bonds -0.8%", "Ru at 2.11 9.29 21.25; 13 neighbours; moved by +0.00 -0.03 +0.07; bonds -0.4%; d centre -2.36 eV", "Ru at 4.21 7.29 20.58; 13 neighbours; moved by +0.00 +0.00 -0.03; bonds -0.7%; d centre -2.23 eV"]}}}, {"ending": "the third, in which the atom with fewest neighbours is Al, with 7, and each period has 1 fewer Al atom than the crystal and its terraces would have", "step_energy_meV_per_period": {"r²SCAN+rVV10": 2380, "PBEsol": 2326, "RPBE": 1939, "LDA": 2417}, "step_energy_meV_per_ang": {"r²SCAN+rVV10": 564.7, "PBEsol": 552.3, "RPBE": 453.8, "LDA": 577.2}, "agreement": "The methods agree on its sign, and their range is 21% of their mean.", "step_energy_at_the_Ru-rich_limit_meV_per_period": {"r²SCAN+rVV10": 1680, "PBEsol": 1711, "RPBE": 1309, "LDA": 1789}, "step_energy_at_the_Al-rich_limit_meV_per_period": {"r²SCAN+rVV10": 3081, "PBEsol": 2940, "RPBE": 2568, "LDA": 3045}, "changes_in_PBEsol's_energy_per_period_in_numerical_checks": {"a slab about 13 Å thick in place of 18": "-54 meV (2%)", "a k-mesh about 1.25 times as coarse each way": "-1 meV (0%)", "the two flat slabs of the nearest thicknesses in place of the line through all": "+3 meV (0%)"}, "trial_with_spin": "In r²SCAN+rVV10, on the relaxation's k-mesh and begun with 1 μB on each transition-metal atom, the thinner slab kept up to 0.42 μB on an atom, and changed in energy by -4 meV for each period of step, with its terrace and all that lies beneath.", "vicinal_face's_surface_energy_J_per_m2": {"r²SCAN+rVV10": 2.297, "PBEsol": 2.132, "RPBE": 1.755, "LDA": 2.193}, "vicinal_face's_work_function_eV": {"r²SCAN+rVV10": 4.0, "PBEsol": 3.96, "RPBE": 3.82, "LDA": 4.11}, "step_dipole_debye_per_period": {"r²SCAN+rVV10": -0.937, "PBEsol": -0.895, "RPBE": -0.878, "LDA": -0.925}, "change_in_PBEsol's_dipole_on_the_thinner_slab": "+0.000 debye (0%)", "in_PBEsol": {"missing_neighbours_per_period_beyond_the_terraces'": 4.0, "fall_in_the_step's_energy_by_relaxation_meV_per_period": -317, "slab": {"face": "(5 -1 1)", "atoms": {"Al": 32, "Ru": 29}, "thickness_in_the_terrace's_layers": 5.8, "cell_ang": [[4.211, 0.0, 0.0], [2.105, 10.94, 0.0], [0.0, 0.0, 29.8]], "upper_face's_atoms_that_lack_neighbours": ["Al at 4.21 4.16 23.64; 7 neighbours; moved by +0.00 +0.11 -0.14; bonds -3.1%", "Al at 2.11 2.17 23.03; 9 neighbours; moved by +0.00 +0.14 -0.18; bonds -2.6%", "Ru at 4.21 6.49 22.81; 8 neighbours; moved by +0.00 +0.01 -0.11; bonds -2.5%; d centre -1.71 eV", "Al at 0.00 0.06 22.47; 9 neighbours; moved by +0.00 +0.06 -0.17; bonds -2.1%", "Ru at 2.11 4.57 22.42; 12 neighbours; moved by +0.00 +0.11 +0.07; bonds -0.6%; d centre -2.23 eV", "Al at 4.21 8.87 21.99; 10 neighbours; moved by +0.00 -0.04 -0.08; bonds -1.1%", "Ru at 4.21 2.45 21.84; 13 neighbours; moved by +0.00 +0.02 +0.06; bonds -0.5%; d centre -2.41 eV", "Al at 2.11 6.89 21.43; 12 neighbours; moved by +0.00 +0.00 -0.06; bonds -1.0%", "Ru at 2.11 0.38 21.31; 13 neighbours; moved by +0.00 -0.03 +0.11; bonds -0.2%; d centre -2.36 eV", "Ru at 2.11 9.29 20.66; 13 neighbours; moved by +0.00 -0.03 +0.03; bonds -0.4%; d centre -2.26 eV"]}}}], "terrace's_surface_energy_J_per_m2": {"r²SCAN+rVV10": 1.529, "PBEsol": 1.375, "RPBE": 1.143, "LDA": 1.396}, "terrace's_work_function_eV": {"r²SCAN+rVV10": 3.24, "PBEsol": 3.23, "RPBE": 3.12, "LDA": 3.34}, "crystal's_formation_energy_eV_per_formula_unit": {"r²SCAN+rVV10": -1.4, "PBEsol": -1.23, "RPBE": -1.26, "LDA": -1.26}, "bulk_lattices_ang": {"r²SCAN+rVV10": {"a": 2.981}, "PBEsol": {"a": 2.978}, "RPBE": {"a": 3.02}, "LDA": {"a": 2.961}}, "doubts": ["Some of these results are doubtful; see the notes after them."], "notes_on_the_results": {"doubts": ["Of the third ending: In r²SCAN+rVV10, spin lowers the thinner slab by 4 meV for each period of step, so that method's values, which are without spin, aren't of its lowest state. The other methods weren't tried with spin."]}, "run_times": ["r²SCAN+rVV10 fit of a bulk lattice, in VASP, 3 runs (1 to 2 atoms): 104 to 517 s each on 16 vCPUs (AMD EPYC).", "PBEsol fit of a bulk lattice, in VASP, 3 runs (1 to 2 atoms): 15 to 189 s each on 16 vCPUs (AMD EPYC).", "RPBE fit of a bulk lattice, in VASP, 3 runs (1 to 2 atoms): 18 to 158 s each on 16 vCPUs (AMD EPYC, Intel Xeon).", "LDA fit of a bulk lattice, in VASP, 3 runs (1 to 2 atoms): 18 to 156 s each on 16 vCPUs (AMD EPYC).", "PBEsol relaxation of a slab, in VASP, 6 runs (43 to 61 atoms): 271 to 1,461 s each on 32 vCPUs (AMD EPYC, Intel Xeon).", "r²SCAN+rVV10 single point of a slab, in VASP, 7 runs (43 to 61 atoms): 238 to 2,731 s each on 32 vCPUs (AMD EPYC, Intel Xeon).", "PBEsol relaxation of a slab, in VASP, 7 runs (7 to 19 atoms): 110 to 698 s each on 16 vCPUs (AMD EPYC, Intel Xeon).", "r²SCAN+rVV10 single point of a slab, in VASP, 12 runs (7 to 19 atoms): 199 to 2,572 s each on 16 vCPUs (AMD EPYC, Intel Xeon).", "PBEsol single point of a slab, in VASP, 9 runs (43 to 61 atoms): 555 to 1,517 s each on 32 vCPUs (AMD EPYC, Intel Xeon).", "PBEsol single point of a slab, in VASP, 7 runs (7 to 19 atoms): 81 to 1,022 s each on 16 vCPUs (AMD EPYC).", "RPBE single point of a slab, in VASP, 3 runs (61 atoms): 1,227 to 2,015 s each on 32 vCPUs (AMD EPYC).", "RPBE single point of a slab, in VASP, 7 runs (7 to 19 atoms): 91 to 692 s each on 16 vCPUs (AMD EPYC).", "LDA single point of a slab, in VASP, 3 runs (61 atoms): 1,109 to 1,254 s each on 32 vCPUs (AMD EPYC).", "LDA single point of a slab, in VASP, 7 runs (7 to 19 atoms): 93 to 705 s each on 16 vCPUs (AMD EPYC, Intel Xeon)."]}